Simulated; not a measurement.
{"series": "Core levels of the products of the adsorption of SiCl4 on bare silicides and aluminides", "what_changes": "the compound", "about": "These values are gathered from the members' own records, and the series may have further members that aren't given here. A pair of members is compared in the methods that have both. The methods disagree on it if two put it in opposite orders, each by more than any stated margin, and it's otherwise too close to tell if one is within that margin. Signs are counted likewise. A percentage is null where the mean size is within the margin. Agreement between methods doesn't show that they're right.", "quantities": [{"quantity": "Si 2p3/2 binding energy from the Fermi level, in eV", "methods_and_checks": ["Plane-wave PAW DFT in VASP 6.6.1, as the difference of total energies with and without a core hole, corrected on a surface for the hole's periodic images. Each functional takes the same structure, which r²SCAN+rVV10 in our DFT code relaxed, mostly from a learned potential's proposal. Each element's binding energies are tied to one measured line, so the functionals' agreement on their size shows little, and it's their changes between members that test them. The runs have a frozen core, and on our test molecules r²SCAN's 2p shifts of Al, Si, P and S were on average 6 to 7% larger than all-electron PySCF's, by up to 0.6 eV, and some metals' were off by as large a share or more. A small shift whose initial- and final-state parts nearly cancel can be off by a larger one. A member with unlike atoms of an element gives the sort that its note names. Unless the quantity names an element, that atom can be of another element from one member to the next, as the one that binds comes first. Outside metals each face has its own zero, its vacuum level, so a change of binding energy between faces includes that of their potentials, and spectra wouldn't show it as it stands. Members can differ in their site and coverage, and their own records have the known errors."], "members": [{"member": "bare C54-TiSi₂(001)", "note": "2p3/2 of Si in Cl3Si, bonded to 3 Cl, and to Si of the surface; its sort is unchecked against measurements", "r²SCAN": 102.13, "RPBE": 101.97, "PBEsol": 101.99}, {"member": "bare CoSi₂(111), ending in a Si–Co–Si trilayer", "note": "2p3/2 of Si in Cl2Si, bonded to 2 Cl, and to Co of the surface; its sort is unchecked against measurements", "r²SCAN": 101.14, "RPBE": 101.09, "PBEsol": 101.16}, {"member": "bare NiSi(010), in the setting Pnma, whose b is the shortest axis", "note": "2p3/2 of Si in Cl3Si, bonded to 3 Cl, and to Si of the surface; its sort is unchecked against measurements", "r²SCAN": 101.98, "RPBE": 101.85, "PBEsol": 101.86}, {"member": "bare NiAl(110)", "note": "2p3/2 of Si in Cl3Si, bonded to 3 Cl, and to Ni of the surface; its sort is unchecked against measurements", "r²SCAN": 101.62, "RPBE": 101.54, "PBEsol": 101.57}, {"member": "bare RuAl(110)", "note": "2p3/2 of Si in Cl2Si, bonded to 2 Cl, and to Ru of the surface; its sort is unchecked against measurements", "r²SCAN": 100.69, "RPBE": 100.67, "PBEsol": 100.77}], "agreement": {"margin": 0.1, "all methods": {"on_each_member's_sign": {"agree": 5, "disagree": 0}, "on_each_pair's_order": {"agree": 10, "disagree": 0}}, "RPBE against r²SCAN": {"on_each_member's_sign": {"agree": 5, "disagree": 0}, "on_each_pair's_order": {"agree": 10, "disagree": 0}, "mean_difference": -0.088, "mean_absolute_difference_as_percent_of_the_mean_size": 0.1, "mean_absolute_difference_in_changes_between_members_as_percent_of_their_mean_size": 9.7}, "PBEsol against r²SCAN": {"on_each_member's_sign": {"agree": 5, "disagree": 0}, "on_each_pair's_order": {"agree": 10, "disagree": 0}, "mean_difference": -0.042, "mean_absolute_difference_as_percent_of_the_mean_size": 0.1, "mean_absolute_difference_in_changes_between_members_as_percent_of_their_mean_size": 15.6}}}, {"quantity": "shift from free SiCl4's Si bonded to 4 Cl, in eV", "methods_and_checks": ["Plane-wave PAW DFT in VASP 6.6.1, as the difference of total energies with and without a core hole, corrected on a surface for the hole's periodic images. Each functional takes the same structure, which r²SCAN+rVV10 in our DFT code relaxed, mostly from a learned potential's proposal. Each element's binding energies are tied to one measured line, so the functionals' agreement on their size shows little, and it's their changes between members that test them. The runs have a frozen core, and on our test molecules r²SCAN's 2p shifts of Al, Si, P and S were on average 6 to 7% larger than all-electron PySCF's, by up to 0.6 eV, and some metals' were off by as large a share or more. A small shift whose initial- and final-state parts nearly cancel can be off by a larger one. A member with unlike atoms of an element gives the sort that its note names. Unless the quantity names an element, that atom can be of another element from one member to the next, as the one that binds comes first. Outside metals each face has its own zero, its vacuum level, so a change of binding energy between faces includes that of their potentials, and spectra wouldn't show it as it stands. Members can differ in their site and coverage, and their own records have the known errors."], "members": [{"member": "bare C54-TiSi₂(001)", "note": "2p3/2 of Si in Cl3Si, bonded to 3 Cl, and to Si of the surface; counted from free SiCl4's Si bonded to 4 Cl; its sort is unchecked against measurements", "r²SCAN": -4.3, "RPBE": -4.28, "PBEsol": -4.15}, {"member": "bare CoSi₂(111), ending in a Si–Co–Si trilayer", "note": "2p3/2 of Si in Cl2Si, bonded to 2 Cl, and to Co of the surface; counted from free SiCl4's Si bonded to 4 Cl; its sort is unchecked against measurements", "r²SCAN": -3.76, "RPBE": -3.76, "PBEsol": -3.62}, {"member": "bare NiSi(010), in the setting Pnma, whose b is the shortest axis", "note": "2p3/2 of Si in Cl3Si, bonded to 3 Cl, and to Si of the surface; counted from free SiCl4's Si bonded to 4 Cl; its sort is unchecked against measurements", "r²SCAN": -3.5, "RPBE": -3.53, "PBEsol": -3.4}, {"member": "bare NiAl(110)", "note": "2p3/2 of Si in Cl3Si, bonded to 3 Cl, and to Ni of the surface; counted from free SiCl4's Si bonded to 4 Cl; its sort is unchecked against measurements", "r²SCAN": -3.75, "RPBE": -3.76, "PBEsol": -3.61}, {"member": "bare RuAl(110)", "note": "2p3/2 of Si in Cl2Si, bonded to 2 Cl, and to Ru of the surface; counted from free SiCl4's Si bonded to 4 Cl; its sort is unchecked against measurements", "r²SCAN": -4.77, "RPBE": -4.66, "PBEsol": -4.42}], "agreement": {"margin": 0.1, "all methods": {"on_each_member's_sign": {"agree": 5, "disagree": 0}, "on_each_pair's_order": {"agree": 9, "disagree": 0, "too_close_to_tell": 1}}, "RPBE against r²SCAN": {"on_each_member's_sign": {"agree": 5, "disagree": 0}, "on_each_pair's_order": {"agree": 9, "disagree": 0, "too_close_to_tell": 1}, "mean_difference": 0.018, "mean_absolute_difference_as_percent_of_the_mean_size": 0.8, "mean_absolute_difference_in_changes_between_members_as_percent_of_their_mean_size": 10.0}, "PBEsol against r²SCAN": {"on_each_member's_sign": {"agree": 5, "disagree": 0}, "on_each_pair's_order": {"agree": 9, "disagree": 0, "too_close_to_tell": 1}, "mean_difference": 0.176, "mean_absolute_difference_as_percent_of_the_mean_size": 4.4, "mean_absolute_difference_in_changes_between_members_as_percent_of_their_mean_size": 16.5}}}, {"quantity": "Cl 2p3/2 binding energy from the Fermi level, in eV", "methods_and_checks": ["Plane-wave PAW DFT in VASP 6.6.1, as the difference of total energies with and without a core hole, corrected on a surface for the hole's periodic images. Each functional takes the same structure, which r²SCAN+rVV10 in our DFT code relaxed, mostly from a learned potential's proposal. Each element's binding energies are tied to one measured line, so the functionals' agreement on their size shows little, and it's their changes between members that test them. The runs have a frozen core, and on our test molecules r²SCAN's 2p shifts of Al, Si, P and S were on average 6 to 7% larger than all-electron PySCF's, by up to 0.6 eV, and some metals' were off by as large a share or more. A small shift whose initial- and final-state parts nearly cancel can be off by a larger one. A member with unlike atoms of an element gives the sort that its note names. Unless the quantity names an element, that atom can be of another element from one member to the next, as the one that binds comes first. Outside metals each face has its own zero, its vacuum level, so a change of binding energy between faces includes that of their potentials, and spectra wouldn't show it as it stands. Members can differ in their site and coverage, and their own records have the known errors."], "members": [{"member": "bare C54-TiSi₂(001)", "note": "2p3/2 of Cl, bonded to Ti of the surface; its sort is unchecked against measurements", "r²SCAN": 198.07, "RPBE": 198.09, "PBEsol": 198.13}, {"member": "bare CoSi₂(111), ending in a Si–Co–Si trilayer", "note": "2p3/2 of Cl, bonded to Si and Co of the surface; its sort is unchecked against measurements", "r²SCAN": 198.74, "RPBE": 198.77, "PBEsol": 198.83}, {"member": "bare NiSi(010), in the setting Pnma, whose b is the shortest axis", "note": "2p3/2 of Cl, bonded to Si of the surface; its sort is unchecked against measurements", "r²SCAN": 198.6, "RPBE": 198.6, "PBEsol": 198.61}, {"member": "bare NiAl(110)", "note": "2p3/2 of Cl, bonded to Al and 2 Ni of the surface; its sort is unchecked against measurements", "r²SCAN": 198.88, "RPBE": 198.9, "PBEsol": 198.95}, {"member": "bare RuAl(110)", "note": "2p3/2 of Cl, bonded to Al and 2 Ru of the surface; its sort is unchecked against measurements", "r²SCAN": 198.87, "RPBE": 198.91, "PBEsol": 198.97}], "agreement": {"margin": 0.1, "all methods": {"on_each_member's_sign": {"agree": 5, "disagree": 0}, "on_each_pair's_order": {"agree": 9, "disagree": 0, "too_close_to_tell": 1}}, "RPBE against r²SCAN": {"on_each_member's_sign": {"agree": 5, "disagree": 0}, "on_each_pair's_order": {"agree": 9, "disagree": 0, "too_close_to_tell": 1}, "mean_difference": 0.022, "mean_absolute_difference_as_percent_of_the_mean_size": 0.0, "mean_absolute_difference_in_changes_between_members_as_percent_of_their_mean_size": 4.8}, "PBEsol against r²SCAN": {"on_each_member's_sign": {"agree": 5, "disagree": 0}, "on_each_pair's_order": {"agree": 9, "disagree": 0, "too_close_to_tell": 1}, "mean_difference": 0.066, "mean_absolute_difference_as_percent_of_the_mean_size": 0.0, "mean_absolute_difference_in_changes_between_members_as_percent_of_their_mean_size": 11.1}}}, {"quantity": "shift from free SiCl4's Cl bonded to Si, in eV", "methods_and_checks": ["Plane-wave PAW DFT in VASP 6.6.1, as the difference of total energies with and without a core hole, corrected on a surface for the hole's periodic images. Each functional takes the same structure, which r²SCAN+rVV10 in our DFT code relaxed, mostly from a learned potential's proposal. Each element's binding energies are tied to one measured line, so the functionals' agreement on their size shows little, and it's their changes between members that test them. The runs have a frozen core, and on our test molecules r²SCAN's 2p shifts of Al, Si, P and S were on average 6 to 7% larger than all-electron PySCF's, by up to 0.6 eV, and some metals' were off by as large a share or more. A small shift whose initial- and final-state parts nearly cancel can be off by a larger one. A member with unlike atoms of an element gives the sort that its note names. Unless the quantity names an element, that atom can be of another element from one member to the next, as the one that binds comes first. Outside metals each face has its own zero, its vacuum level, so a change of binding energy between faces includes that of their potentials, and spectra wouldn't show it as it stands. Members can differ in their site and coverage, and their own records have the known errors."], "members": [{"member": "bare C54-TiSi₂(001)", "note": "2p3/2 of Cl, bonded to Ti of the surface; counted from free SiCl4's Cl bonded to Si; its sort is unchecked against measurements", "r²SCAN": -4.88, "RPBE": -4.85, "PBEsol": -4.72}, {"member": "bare CoSi₂(111), ending in a Si–Co–Si trilayer", "note": "2p3/2 of Cl, bonded to Si and Co of the surface; counted from free SiCl4's Cl bonded to Si; its sort is unchecked against measurements", "r²SCAN": -2.69, "RPBE": -2.78, "PBEsol": -2.66}, {"member": "bare NiSi(010), in the setting Pnma, whose b is the shortest axis", "note": "2p3/2 of Cl, bonded to Si of the surface; counted from free SiCl4's Cl bonded to Si; its sort is unchecked against measurements", "r²SCAN": -3.4, "RPBE": -3.47, "PBEsol": -3.35}, {"member": "bare NiAl(110)", "note": "2p3/2 of Cl, bonded to Al and 2 Ni of the surface; counted from free SiCl4's Cl bonded to Si; its sort is unchecked against measurements", "r²SCAN": -3.01, "RPBE": -3.09, "PBEsol": -2.93}, {"member": "bare RuAl(110)", "note": "2p3/2 of Cl, bonded to Al and 2 Ru of the surface; counted from free SiCl4's Cl bonded to Si; its sort is unchecked against measurements", "r²SCAN": -3.11, "RPBE": -3.11, "PBEsol": -2.93}], "agreement": {"margin": 0.1, "all methods": {"on_each_member's_sign": {"agree": 5, "disagree": 0}, "on_each_pair's_order": {"agree": 9, "disagree": 0, "too_close_to_tell": 1}}, "RPBE against r²SCAN": {"on_each_member's_sign": {"agree": 5, "disagree": 0}, "on_each_pair's_order": {"agree": 9, "disagree": 0, "too_close_to_tell": 1}, "mean_difference": -0.042, "mean_absolute_difference_as_percent_of_the_mean_size": 1.6, "mean_absolute_difference_in_changes_between_members_as_percent_of_their_mean_size": 6.7}, "PBEsol against r²SCAN": {"on_each_member's_sign": {"agree": 5, "disagree": 0}, "on_each_pair's_order": {"agree": 9, "disagree": 0, "too_close_to_tell": 1}, "mean_difference": 0.1, "mean_absolute_difference_as_percent_of_the_mean_size": 2.9, "mean_absolute_difference_in_changes_between_members_as_percent_of_their_mean_size": 8.6}}}, {"quantity": "shift from the substrate's own line, of a surface atom that the species has changed, in eV", "methods_and_checks": ["Plane-wave PAW DFT in VASP 6.6.1, as the difference of total energies with and without a core hole, corrected on a surface for the hole's periodic images. Each functional takes the same structure, which r²SCAN+rVV10 in our DFT code relaxed, mostly from a learned potential's proposal. Each element's binding energies are tied to one measured line, so the functionals' agreement on their size shows little, and it's their changes between members that test them. The runs have a frozen core, and on our test molecules r²SCAN's 2p shifts of Al, Si, P and S were on average 6 to 7% larger than all-electron PySCF's, by up to 0.6 eV, and some metals' were off by as large a share or more. A small shift whose initial- and final-state parts nearly cancel can be off by a larger one. A member with unlike atoms of an element gives the sort that its note names. Unless the quantity names an element, that atom can be of another element from one member to the next, as the one that binds comes first. Outside metals each face has its own zero, its vacuum level, so a change of binding energy between faces includes that of their potentials, and spectra wouldn't show it as it stands. Members can differ in their site and coverage, and their own records have the known errors."], "members": [{"member": "bare C54-TiSi₂(001)", "note": "2p3/2 of surface Ti bonded to 8 Si, and to Cl of the species; its sort is unchecked against measurements", "r²SCAN": 0.52, "RPBE": 0.48, "PBEsol": 0.49}, {"member": "bare CoSi₂(111), ending in a Si–Co–Si trilayer", "note": "2p3/2 of surface Co bonded to 7 Si, and to Si of the species; its sort is unchecked against measurements", "r²SCAN": 0.44, "RPBE": 0.38, "PBEsol": 0.38}, {"member": "bare NiSi(010), in the setting Pnma, whose b is the shortest axis", "note": "2p3/2 of surface Ni bonded to 4 Si, and to Cl of the species; its sort is unchecked against measurements", "r²SCAN": -0.89, "RPBE": -0.87, "PBEsol": -0.86}, {"member": "bare NiAl(110)", "note": "2p3/2 of surface Ni bonded to 6 Al and 4 Ni, and to Si of the species; its sort is unchecked against measurements", "r²SCAN": 0.67, "RPBE": 0.6, "PBEsol": 0.57}, {"member": "bare RuAl(110)", "note": "3d5/2 of surface Ru bonded to 6 Al and 4 Ru, and to Si of the species; its sort is unchecked against measurements", "r²SCAN": 0.39, "RPBE": 0.35, "PBEsol": 0.32}], "agreement": {"margin": 0.1, "all methods": {"on_each_member's_sign": {"agree": 5, "disagree": 0}, "on_each_pair's_order": {"agree": 7, "disagree": 0, "too_close_to_tell": 3}}, "RPBE against r²SCAN": {"on_each_member's_sign": {"agree": 5, "disagree": 0}, "on_each_pair's_order": {"agree": 8, "disagree": 0, "too_close_to_tell": 2}, "mean_difference": -0.038, "mean_absolute_difference_as_percent_of_the_mean_size": 7.9, "mean_absolute_difference_in_changes_between_members_as_percent_of_their_mean_size": 6.2}, "PBEsol against r²SCAN": {"on_each_member's_sign": {"agree": 5, "disagree": 0}, "on_each_pair's_order": {"agree": 7, "disagree": 0, "too_close_to_tell": 3}, "mean_difference": -0.046, "mean_absolute_difference_as_percent_of_the_mean_size": 10.0, "mean_absolute_difference_in_changes_between_members_as_percent_of_their_mean_size": 9.2}}}]}